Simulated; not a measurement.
{"formula": "CuC8H16S4I", "space_group": "I4", "property": "band gap under pressure", "method": {"name": "r²SCAN+rVV10, from cells of slightly less and more volume with the shape and atoms relaxed, at 0 K", "program": "dft", "known_error": "In our tests of r²SCAN on nine mostly stiff crystals without moments, the gap's dE/d ln V was on average 1.0 eV from the measured one and its dE/dP 7 meV per GPa, though a soft crystal's error per GPa can be many times that."}, "notes": ["Its molecules, chains or layers are only weakly bound to one another, so the modulus, and any slope per GPa, is rough.", "The slopes leave out spin–orbit coupling, which can change them.", "The remaining notes are on the crystal's structure and ground state.", "r²SCAN binds monovalent Cu in halides too weakly against divalent Cu and the metal, by 0.3 to 0.5 eV for each Cu atom in our tests against measurement. So it makes the real CuCl, CuBr and CuI unstable, and halides with less Cu too stable.", "r²SCAN+rVV10 puts Cu's and Ag's filled d levels too high, so such a compound's gap is typically 0.6 to 1.1 eV too narrow, and can close."], "caution": "Some of these results are doubtful; see the notes after them.", "values": {"gap_slope_with_pressure_meV_per_GPa": 5.7, "gap_slope_with_log_volume_eV": -0.08, "least_direct_gap_slope_with_log_volume_eV": -0.21, "hydrostatic_bulk_modulus_GPa": 14.5}, "structure": {"cell": {"a": 8.807, "c": 8.234}, "sites": [["Cu", "2a", 0, 0, -0.0121], ["C", "8c", 0.1097, 0.3145, 0.7823], ["C", "8c", 0.1836, 0.7939, 0.7209], ["H", "8c", 0.0776, 0.3869, 0.6802], ["H", "8c", 0.1169, 0.8539, 0.6291], ["H", "8c", 0.115, 0.6742, 0.3668], ["H", "8c", 0.1897, 0.2696, 0.1685], ["S", "8c", 0.0608, 0.7419, 0.8891], ["I", "2a", 0, 0, 0.3061]], "relaxed_in": "r²SCAN+rVV10", "starting_structure": "a measured one from the Crystallography Open Database"}, "ground_state": {"method": "r²SCAN+rVV10", "program": "dft", "energy_above_hull_meV_per_atom": 68, "band_gap_eV": 2.61, "band_gap_with_spin_orbit_eV": 2.6, "magnetic_order": "none"}, "notes_on_the_results": {"notes": ["With 2% less and more volume (steps of 0.02 in ln V), and the shape and atoms relaxed, the pressure changes by +0.32 and −0.27 GPa, which is a bulk modulus of 14.5 GPa. Each 1% of volume changes a by 0.35% and c by 0.31%.", "The r²SCAN+rVV10 gap changes by +2 meV when squeezed and by −2 meV when stretched, so dE/d ln V is −0.08 eV and dE/dP is 5.7 meV per GPa.", "The least direct gap changes by +4 meV when squeezed and by −4 meV when stretched, so its dE/d ln V is −0.21 eV and its dE/dP is 14.6 meV per GPa.", "Its elastic constants didn't settle whether the structure is mechanically stable, and these results are for it with its symmetry kept.", "A slope of under 1 eV in the volume is within the method's error, so even its sign is unsure."]}, "run_times": {"this_property": ["r²SCAN+rVV10 relaxation in a fixed cell, 5 runs (30 atoms, 108 k-points): from 7 s (1 step) to 22 s (6 steps) on 16 vCPUs, summing to 65 s.", "r²SCAN+rVV10 single point with band energies, 3 runs (30 atoms, 3×3×3 k-mesh, bands at 18 k-points): 5 to 6 s each on 16 vCPUs, summing to 17 s.", "Together these used 22 vCPU-minutes."]}}